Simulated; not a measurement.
{"formula": "Ba6Bi2SbAt3", "space_group": "C2/m", "property": "electric field gradients and quadrupole couplings", "method": {"name": "r²SCAN+rVV10", "program": "dft", "known_error": "In our tests on 74 crystals, 83 quadrupole couplings of various elements lay typically 10% from the measured ones, and within 25% four times in five, though small ones can be far off."}, "notes": ["The gradients are for atoms at rest. Vzz is the tensor's principal value of largest size. A coupling is the size of eQVzz/h, for the isotope's tabulated quadrupole moment Q (Stone, IAEA, INDC(NDS)-0833, 2021, and for Bi arXiv:2503.19488). A site's number counts its element's sites in the structure's order. The gradients are calculated with harder PAW data than usual, which can change the gradients at elements other than Bi by about a tenth.", "Spin–orbit coupling is left out, which can move the gradients at and beside Bi, Sb and At. In our tests it moved some heavy elements' by next to nothing, and Bi's in Bi₂Se₃ by over half.", "The remaining notes are on the crystal's structure and ground state.", "Nearly all the compounds of At from which the hull is built are copies of like elements' compounds, so a missing competing phase is likelier than usual.", "Spin–orbit coupling, left out unless a result names it, is strong in At. In our r²SCAN tests it raised four astatides' formation energies by 0.2 eV per At atom, lowered KAtF₄'s by as much, and narrowed the astatides' gaps by up to 0.9 eV.", "The ground state's two gaps alone don't show whether spin–orbit coupling has inverted the bands.", "Without spin–orbit coupling, the gap in r²SCAN+rVV10 of a compound of Pb, Bi or Po can be far wider than the real one, as it is in PbTe and Bi₂Te₃.", "With spin–orbit coupling a gap in r²SCAN+rVV10 is usually too narrow, unless the bands are inverted, so it needn't be nearer the real one than the gap without."], "values": {"sites": {"Ba1": {"Vzz_1e21_V_per_m2": 3.79, "asymmetry": 0.14, "isotope": "137Ba", "quadrupole_coupling_size_MHz": 21.7, "highest_NQR_line_MHz": 10.9}, "Ba2": {"Vzz_1e21_V_per_m2": 3.74, "asymmetry": 0.14, "isotope": "137Ba", "quadrupole_coupling_size_MHz": 21.3, "highest_NQR_line_MHz": 10.7}, "Bi": {"Vzz_1e21_V_per_m2": 11.1, "asymmetry": 0.0, "Vzz_axis": "at 59° to its shortest bond (to Ba)", "isotope": "209Bi", "quadrupole_coupling_size_MHz": 113, "highest_NQR_line_MHz": 18.8}, "Sb": {"Vzz_1e21_V_per_m2": 4.77, "asymmetry": 0.01, "isotope": "121Sb", "quadrupole_coupling_size_MHz": 62.7, "highest_NQR_line_MHz": 18.8}, "At1": {"Vzz_1e21_V_per_m2": -7.95, "asymmetry": 0.21}, "At2": {"Vzz_1e21_V_per_m2": -7.93, "asymmetry": 0.1}}}, "structure": {"cell": {"a": 8.851, "b": 15.329, "c": 8.856, "beta": 109.45}, "sites": [["Ba", "4i", 0.2585, 0, 0.7844], ["Ba", "8j", 0.237, 0.1652, 0.2156], ["Bi", "4g", 0, 0.3334, 0], ["Sb", "2a", 0, 0, 0], ["At", "2d", 0, 0.5, 0.5], ["At", "4h", 0, 0.1672, 0.5]], "relaxed_in": "r²SCAN+rVV10", "starting_structure": "a guess, made by putting other elements into another crystal's structure, with its cell estimated from like compounds, by learned potentials and a fit to DFT's volumes"}, "ground_state": {"method": "r²SCAN+rVV10", "program": "dft", "energy_above_hull_meV_per_atom": 0, "magnetic_order": "none"}, "notes_on_the_results": {"notes": ["By Löwdin's projections, Bi's p orbital along the axis of Vzz holds 1.36 electrons, and the two across it 1.33 each on average. These counts move charge from anions to cations, so they compare only between sites with like neighbours, and to about 0.03 electron. In our tests an imbalance of under 0.2 electron followed the gradient poorly."]}, "run_times": {"this_property": ["r²SCAN+rVV10 single point with electric field gradients (12 atoms, 84 k-points, 800 eV cutoff): 55 s on 16 vCPUs (Intel Xeon).", "r²SCAN+rVV10 single point (12 atoms, 84 k-points): 27 s on 16 vCPUs (Intel Xeon).", "Together these used 22 vCPU-minutes."]}}